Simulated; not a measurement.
{"formula": "RbLaPdO3", "space_group": "C2/m", "property": "Bader charges", "method": {"name": "r²SCAN, with Bader's analysis of the density", "program": "our DFT code", "known_error": "In our tests on over 100 crystals, our DFT code's and VASP's mean charges of an element differed by 0.01 e in the median, and by about 0.3 e at most, in perchlorates, where our DFT code's match a calculation with all the electrons."}, "notes": ["Sites are numbered by element in the order of the structure's list, and are given only where an element's atoms differ by 0.05 e or more.", "A Bader charge is not an oxidation state: in a salt it's usually smaller, and in an alloy it also counts how the atoms share the space.", "Our own script averages the atoms' charges, and gives any maximum of the density on a bond between two like atoms of a non-metal or metalloid to those atoms."], "caution": "The crystal's structure or ground state is in some doubt; see the notes after the results.", "structure": {"cell": {"a": 13.509, "b": 3.997, "c": 7.804, "beta": 105.18}, "sites": [["Rb", "4i", 0.1398, 0, 0.0625], ["La", "4i", 0.1501, 0, 0.5797], ["Pd", "4i", 0.4921, 0, 0.7149], ["O", "4i", 0.0075, 0, 0.314], ["O", "4i", 0.3333, 0, 0.6296], ["O", "4i", 0.3519, 0, 0.2275]], "relaxed_in": "r²SCAN", "starting_structure": "a calculated one, made by putting other elements into a structure from the Materials Project or the Crystallography Open Database and relaxing it with the learned potential PET-OMat"}, "values": {"mean_charges_e": {"Rb": 0.82, "La": 2.09, "Pd": 0.75, "O": -1.22}, "charges_of_unlike_sites_e": {"O1": -1.15, "O2": -1.27, "O3": -1.24}, "mean_basin_volumes_Å3": {"Rb": 24.6, "La": 18.4, "Pd": 17.4, "O": 13.8}}, "ground_state": {"method": "r²SCAN", "program": "our DFT code", "energy_above_hull_meV_per_atom": 0, "magnetic_order": "none"}, "notes_on_the_results": {"notes": ["The remaining notes are on the crystal's structure and ground state.", "In our tests on compounds of Rh, Ir, Pd, Pt or Au with oxygen or a halogen, so narrow a gap in r²SCAN was typically 45 to 65% narrower than HSE06's, which may itself be too wide."]}, "run_times": {"this_property": ["Our DFT code, r²SCAN single point with Bader charges (12 atoms, 200 k-points): 53 s on 4 vCPUs (Intel Xeon)."]}}